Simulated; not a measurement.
{"material": "amorphous Al₁O₁.₂₉N₀.₁₄ on InP", "family": "amorphous insulators on silicon, germanium and other cubic channels", "design": {"channel": "InP", "host": "Al", "guest": null, "share": 0.1, "nitrogen": 0.1}, "what": "one periodic stack of amorphous Al₁O₁.₂₉N₀.₁₄ and InP(001), with two interfaces", "formula": "Al72In48N12O102P40", "method": "A stack is periodic, with two abrupt interfaces on InP(001), and has no native oxide, interlayer, hydrogen or fixed charge. Both of the channel's faces end in In. The insulator has just enough extra anions to take the electrons of the faces' cut bonds. The insulator was melted and quenched between the faces by the learned potential PET-MAD, with every mass set to 25 u, under restraints that keep the channel whole, its back bonds free of anions, the anions apart and the film unpolarised. Then r²SCAN relaxed it for up to about eight steps at one k-point, with the channel's inner planes held, and lined up the two sides by the potentials at their atoms. The insulator's edges are medians over 6 cells of the glass alone, which PET-MAD quenched and r²SCAN relaxed. They are from PBE0 with 1/ε∞ of exact exchange, in one snapshot of PET-MAD's zero-point and 300 K vibrations. The channel's edges are HSE06's at r²SCAN's lattice, with the valence edge raised as spin–orbit coupling raises r²SCAN's. The code is our DFT code, but for the channel's lattice and spin–orbit shift and the glass's ε∞, which are VASP's.", "check_against_measurements": {"summary": "This method failed its check, against internal photoemission from one group on 12 channels and photoemission from seven groups on silicon. Between channels, a change in the insulator's conduction edge over the channel's valence edge was 0.68 eV off (root mean square), where 0.5 was allowed and predicting no change gives 0.70. A change of insulator was 0.69 eV off for electrons, against 0.64, and 0.87 for holes, against 0.92. Without silica, both were about twice as far off as predicting no change. Against internal photoemission, the conduction edges of insulators other than silica lay 0.5 eV too low on silicon, on average, and 0.5 eV too high on germanium. Barriers for holes were 0.7 eV too high on average, and Al₂O₃'s and HfO₂'s on silicon 0.9 to 2.3 eV too high. Nine of the alloy channels weren't compared, SiGe among them. The channel's gap, which the barrier for electrons subtracts, is unchecked, as are the density, the permittivity and the bonds.", "properties": {}}, "caveats": ["The potential feels no long-range field, and it sets where the ions near the interface end up, and so the interface's dipole. Melting eight pairs again in r²SCAN moved their mean barriers by up to 0.7 eV, and the standard errors leave that out.", "A stack has a gap if r²SCAN gives it over 0.3 eV at its one k-point. The others are averaged in, and the mean is unsound if they are the majority.", "By our own rule, a cell is partly crystallised if its cations' strongest Bragg peak is over half a perfect crystal's. Glassy ones have 0.15 to 0.4 of it, and some lie between.", "The hybrid's gaps of these glasses can miss those of real films by about 2 eV either way. Silica's is 9.9 eV against a measured 8.9 (Afanas'ev and Stesmans, 2000)."], "against_photoemission": "This very pair wasn't compared. In the check's Al₂O₃ on InP, the insulator's conduction edge over the channel's valence edge is within 0.1 eV of one group's measured value, and the barrier for holes is 1.08 eV above what follows from that group's gap of the insulator. Nitrogen moves the valence edge, and this design may miss by another amount.", "this_stack": {"electron_barrier_ev": 2.532, "hole_barrier_ev": 2.619, "r2scan_gap_at_one_k_point_ev": 1.541}, "mean_of_all_stacks": {"electron_barrier_ev": 2.608, "hole_barrier_ev": 2.542, "percent_with_a_gap": 90.0}, "partly_crystallised": false, "strongest_bragg_peak_of_the_cations": 0.131, "mean_atom_of_the_channel_faces": {"bonds_to_insulator_anions": 2.125, "bonds_to_insulator_cations": 0.438, "bonds_along_the_face": 0.0, "share_with_under_four_bonds": 0.062}, "largest_force_left_ev_angstrom": 0.114, "quench_ps": 13.8, "structure_from_learned_potential": {"lattice_angstrom": [[11.81, 0.0, 0.0], [0.0, 11.81, 0.0], [0.0, 0.0, 32.278]], "sites_fractional": [["In", 0.9412, 0.9834, 0.4627], ["In", 0.2669, 0.2676, 0.4632], ["In", 0.057, 0.5463, 0.4647], ["In", 0.2671, 0.7757, 0.446], ["In", 0.4962, 0.9934, 0.4459], ["In", 0.778, 0.3189, 0.4609], ["In", 0.4946, 0.528, 0.4611], ["In", 0.7327, 0.7286, 0.4447], ["P", 0.1343, 0.3855, 0.4179], ["P", 0.3712, 0.1355, 0.4112], ["P", 0.1112, 0.8942, 0.4151], ["P", 0.3768, 0.6287, 0.406], ["P", 0.6226, 0.3954, 0.413], ["P", 0.8638, 0.1398, 0.4139], ["P", 0.6334, 0.8811, 0.4032], ["P", 0.8925, 0.6173, 0.4134], ["In", 0.0016, 0.2505, 0.3691], ["In", 0.2461, 0.0034, 0.3661], ["In", 0.0036, 0.7547, 0.3668], ["In", 0.2509, 0.4994, 0.3651], ["In", 0.5086, 0.2579, 0.3667], ["In", 0.7612, 0.013, 0.3637], ["In", 0.5026, 0.7528, 0.363], ["In", 0.7549, 0.5027, 0.3653], ["P", 0.125, 0.125, 0.3201], ["P", 0.375, 0.375, 0.3201], ["P", 0.125, 0.625, 0.3201], ["P", 0.375, 0.875, 0.3201], ["P", 0.625, 0.125, 0.3201], ["P", 0.875, 0.375, 0.3201], ["P", 0.625, 0.625, 0.3201], ["P", 0.875, 0.875, 0.3201], ["In", 0.0, 0.0, 0.2744], ["In", 0.25, 0.25, 0.2744], ["In", 0.0, 0.5, 0.2744], ["In", 0.25, 0.75, 0.2744], ["In", 0.5, 0.0, 0.2744], ["In", 0.75, 0.25, 0.2744], ["In", 0.5, 0.5, 0.2744], ["In", 0.75, 0.75, 0.2744], ["P", 0.125, 0.375, 0.2287], ["P", 0.375, 0.125, 0.2287], ["P", 0.125, 0.875, 0.2287], ["P", 0.375, 0.625, 0.2287], ["P", 0.625, 0.375, 0.2287], ["P", 0.875, 0.125, 0.2287], ["P", 0.625, 0.875, 0.2287], ["P", 0.875, 0.625, 0.2287], ["In", 0.0, 0.25, 0.1829], ["In", 0.25, 0.0, 0.1829], ["In", 0.0, 0.75, 0.1829], ["In", 0.25, 0.5, 0.1829], ["In", 0.5, 0.25, 0.1829], ["In", 0.75, 0.0, 0.1829], ["In", 0.5, 0.75, 0.1829], ["In", 0.75, 0.5, 0.1829], ["P", 0.125, 0.125, 0.1372], ["P", 0.375, 0.375, 0.1372], ["P", 0.125, 0.625, 0.1372], ["P", 0.375, 0.875, 0.1372], ["P", 0.625, 0.125, 0.1372], ["P", 0.875, 0.375, 0.1372], ["P", 0.625, 0.625, 0.1372], ["P", 0.875, 0.875, 0.1372], ["In", 0.0034, 0.9948, 0.0918], ["In", 0.2491, 0.2531, 0.0905], ["In", 0.0116, 0.497, 0.0878], ["In", 0.2437, 0.7514, 0.0898], ["In", 0.4968, 0.0023, 0.0939], ["In", 0.757, 0.2448, 0.0934], ["In", 0.5006, 0.5012, 0.092], ["In", 0.7596, 0.7394, 0.0905], ["P", 0.1294, 0.3686, 0.0384], ["P", 0.3759, 0.1227, 0.0474], ["P", 0.1088, 0.8624, 0.0429], ["P", 0.3647, 0.6114, 0.0464], ["P", 0.6395, 0.3782, 0.0496], ["P", 0.8903, 0.1338, 0.0449], ["P", 0.6204, 0.8683, 0.0519], ["P", 0.8869, 0.6199, 0.0382], ["In", 0.011, 0.244, 0.9837], ["In", 0.2082, 0.0274, 0.0092], ["In", 0.9986, 0.7258, 0.9794], ["In", 0.2864, 0.461, 0.9934], ["In", 0.5172, 0.2452, 0.0094], ["In", 0.7568, 0.994, 0.0173], ["In", 0.4938, 0.7423, 0.0078], ["In", 0.784, 0.4601, 0.9991], ["Al", 0.9167, 0.8694, 0.7355], ["O", 0.1748, 0.1997, 0.5136], ["Al", 0.2084, 0.5176, 0.886], ["Al", 0.5779, 0.7249, 0.7756], ["Al", 0.493, 0.1602, 0.6084], ["Al", 0.0844, 0.3085, 0.8599], ["Al", 0.4973, 0.3181, 0.9266], ["O", 0.5857, 0.0391, 0.7049], ["O", 0.2189, 0.5836, 0.7786], ["Al", 0.1194, 0.6437, 0.6153], ["O", 0.4231, 0.2735, 0.8814], ["O", 0.3985, 0.29, 0.5063], ["O", 0.7683, 0.1542, 0.6646], ["O", 0.3525, 0.1627, 0.5899], ["Al", 0.6877, 0.5135, 0.6921], ["O", 0.833, 0.1389, 0.907], ["O", 0.4141, 0.3514, 0.9706], ["O", 0.3202, 0.5147, 0.7027], ["O", 0.8934, 0.4935, 0.8688], ["O", 0.569, 0.4521, 0.7269], ["Al", 0.2715, 0.9052, 0.7728], ["O", 0.2532, 0.5525, 0.9391], ["Al", 0.5212, 0.5921, 0.6098], ["Al", 0.2715, 0.0799, 0.6271], ["Al", 0.9672, 0.5209, 0.728], ["O", 0.4559, 0.6442, 0.7556], ["O", 0.5543, 0.3506, 0.8135], ["O", 0.1438, 0.7575, 0.9392], ["Al", 0.67, 0.0276, 0.8433], ["O", 0.0573, 0.8924, 0.7184], ["O", 0.9854, 0.0998, 0.6893], ["Al", 0.5424, 0.3283, 0.7557], ["Al", 0.6711, 0.9198, 0.7155], ["O", 0.5778, 0.8457, 0.7451], ["Al", 0.4094, 0.4267, 0.5398], ["Al", 0.814, 0.7534, 0.6706], ["O", 0.1684, 0.1729, 0.7149], ["O", 0.9236, 0.2653, 0.7428], ["O", 0.5161, 0.0638, 0.5061], ["Al", 0.907, 0.391, 0.5406], ["O", 0.5495, 0.4488, 0.5176], ["Al", 0.801, 0.3371, 0.7461], ["Al", 0.1026, 0.5464, 0.8058], ["Al", 0.4458, 0.4006, 0.8533], ["Al", 0.7035, 0.2175, 0.5523], ["N", 0.3553, 0.0104, 0.7444], ["Al", 0.9535, 0.6442, 0.8718], ["Al", 0.9534, 0.8367, 0.5994], ["O", 0.6437, 0.6212, 0.8849], ["O", 0.0081, 0.2828, 0.5632], ["N", 0.1345, 0.1372, 0.9659], ["O", 0.984, 0.6876, 0.5966], ["Al", 0.3958, 0.9216, 0.9381], ["O", 0.8145, 0.9656, 0.7152], ["O", 0.5322, 0.4405, 0.8968], ["O", 0.8254, 0.6902, 0.8407], ["N", 0.9595, 0.0672, 0.5178], ["Al", 0.3102, 0.1894, 0.8661], ["O", 0.4241, 0.8465, 0.4684], ["O", 0.5835, 0.066, 0.886], ["Al", 0.6772, 0.4791, 0.8924], ["Al", 0.4519, 0.0282, 0.8627], ["N", 0.6154, 0.2275, 0.9504], ["O", 0.1658, 0.5138, 0.6383], ["O", 0.3478, 0.0833, 0.9031], ["N", 0.954, 0.5579, 0.7836], ["N", 0.884, 0.3495, 0.9554], ["N", 0.1599, 0.1779, 0.8655], ["O", 0.5588, 0.2224, 0.565], ["O", 0.0783, 0.4011, 0.8169], ["Al", 0.2684, 0.4885, 0.5982], ["O", 0.3652, 0.1058, 0.8266], ["Al", 0.8043, 0.907, 0.92], ["O", 0.3077, 0.4481, 0.8542], ["Al", 0.6703, 0.5432, 0.5265], ["Al", 0.4168, 0.7705, 0.8514], ["N", 0.4168, 0.4975, 0.5918], ["O", 0.548, 0.021, 0.8119], ["O", 0.8211, 0.8545, 0.4804], ["O", 0.0703, 0.4088, 0.7106], ["O", 0.2559, 0.3742, 0.5644], ["O", 0.5621, 0.7564, 0.8307], ["O", 0.1354, 0.9668, 0.8876], ["Al", 0.1774, 0.5045, 0.6938], ["O", 0.2468, 0.7871, 0.7359], ["N", 0.6095, 0.6562, 0.4872], ["O", 0.2059, 0.6145, 0.5728], ["O", 0.7196, 0.3382, 0.8811], ["O", 0.9396, 0.278, 0.8492], ["O", 0.6509, 0.5588, 0.5828], ["Al", 0.9547, 0.4576, 0.9184], ["Al", 0.9219, 0.6056, 0.5563], ["O", 0.8197, 0.4703, 0.7193], ["O", 0.7259, 0.0684, 0.5552], ["O", 0.0786, 0.8931, 0.5853], ["Al", 0.7623, 0.5156, 0.6149], ["O", 0.1624, 0.756, 0.6493], ["Al", 0.1294, 0.761, 0.7042], ["O", 0.6169, 0.8573, 0.5309], ["O", 0.1802, 0.99, 0.6594], ["O", 0.3274, 0.6821, 0.8799], ["O", 0.6825, 0.8254, 0.6721], ["O", 0.101, 0.5997, 0.8579], ["Al", 0.46, 0.5483, 0.7112], ["O", 0.9596, 0.0297, 0.8374], ["O", 0.0777, 0.6195, 0.7061], ["Al", 0.4424, 0.9879, 0.6987], ["O", 0.7356, 0.7752, 0.9213], ["Al", 0.1807, 0.8839, 0.6213], ["O", 0.7294, 0.9948, 0.9548], ["O", 0.1552, 0.167, 0.607], ["Al", 0.4453, 0.0949, 0.7808], ["Al", 0.8438, 0.6761, 0.7841], ["O", 0.4523, 0.8694, 0.6669], ["Al", 0.8777, 0.1463, 0.8559], ["O", 0.8449, 0.8812, 0.5661], ["Al", 0.765, 0.8106, 0.5283], ["Al", 0.4449, 0.883, 0.6105], ["Al", 0.2016, 0.0669, 0.9219], ["O", 0.3389, 0.5132, 0.5018], ["O", 0.9993, 0.5174, 0.5235], ["Al", 0.2788, 0.6355, 0.5253], ["Al", 0.0106, 0.2013, 0.609], ["Al", 0.065, 0.8545, 0.9097], ["N", 0.7624, 0.9123, 0.8613], ["O", 0.957, 0.2858, 0.6502], ["O", 0.8941, 0.8704, 0.6481], ["Al", 0.0216, 0.2575, 0.7035], ["N", 0.4323, 0.2263, 0.7492], ["O", 0.259, 0.9533, 0.9542], ["Al", 0.0225, 0.2039, 0.5159], ["O", 0.6716, 0.2607, 0.7356], ["O", 0.6171, 0.6432, 0.9862], ["O", 0.9183, 0.0782, 0.6097], ["O", 0.6681, 0.2315, 0.4993], ["Al", 0.8065, 0.2841, 0.6381], ["Al", 0.3154, 0.6845, 0.7686], ["O", 0.4288, 0.8916, 0.8831], ["O", 0.7429, 0.1534, 0.828], ["Al", 0.1125, 0.0419, 0.84], ["O", 0.8822, 0.7328, 0.718], ["O", 0.3691, 0.1005, 0.6695], ["O", 0.8965, 0.8309, 0.7864], ["O", 0.9909, 0.7968, 0.8678], ["O", 0.7388, 0.5122, 0.9402], ["O", 0.8821, 0.4873, 0.586], ["O", 0.9607, 0.6084, 0.9289], ["Al", 0.678, 0.6503, 0.939], ["Al", 0.595, 0.9991, 0.5468], ["Al", 0.2826, 0.6998, 0.931], ["O", 0.5556, 0.2216, 0.65], ["Al", 0.9014, 0.8848, 0.8366], ["O", 0.8005, 0.6691, 0.5367], ["Al", 0.8702, 0.0356, 0.6641], ["O", 0.0956, 0.4074, 0.9028], ["Al", 0.5537, 0.7558, 0.6637], ["Al", 0.5228, 0.2144, 0.5113], ["O", 0.7974, 0.2847, 0.5833], ["Al", 0.6045, 0.0707, 0.9397], ["O", 0.5135, 0.7495, 0.6089], ["Al", 0.506, 0.7672, 0.506], ["O", 0.1738, 0.672, 0.4871], ["O", 0.3896, 0.7278, 0.5345], ["Al", 0.7687, 0.2595, 0.9273], ["O", 0.7786, 0.4429, 0.5134], ["Al", 0.3188, 0.1587, 0.7199], ["Al", 0.1081, 0.0329, 0.7032], ["O", 0.3092, 0.9361, 0.6028], ["O", 0.3443, 0.8005, 0.8042], ["O", 0.5252, 0.0045, 0.5954], ["O", 0.1608, 0.9741, 0.7964], ["Al", 0.6357, 0.1752, 0.6903], ["N", 0.5548, 0.6026, 0.6698], ["O", 0.7256, 0.4071, 0.6508], ["O", 0.785, 0.3762, 0.799], ["O", 0.3926, 0.7753, 0.9561], ["Al", 0.9214, 0.4197, 0.8201], ["Al", 0.8716, 0.0294, 0.56], ["O", 0.9372, 0.3083, 0.4914], ["Al", 0.2351, 0.231, 0.5642], ["O", 0.7829, 0.6164, 0.6545], ["Al", 0.6982, 0.7517, 0.8627], ["Al", 0.6927, 0.2958, 0.8296], ["O", 0.5016, 0.9927, 0.9641], ["O", 0.7047, 0.6556, 0.7677], ["O", 0.9423, 0.8761, 0.9426]]}, "structure_after_r2scan": {"lattice_angstrom": [[11.81, 0.0, 0.0], [0.0, 11.81, 0.0], [0.0, 0.0, 32.278]], "sites_fractional": [["In", 0.9389, 0.9774, 0.4636], ["In", 0.2657, 0.2635, 0.4642], ["In", 0.0545, 0.5399, 0.4648], ["In", 0.265, 0.7721, 0.4481], ["In", 0.4952, 0.9888, 0.4465], ["In", 0.7753, 0.3121, 0.4616], ["In", 0.4916, 0.5228, 0.4614], ["In", 0.7307, 0.7236, 0.4453], ["P", 0.1345, 0.3819, 0.418], ["P", 0.371, 0.1329, 0.412], ["P", 0.1106, 0.8915, 0.4163], ["P", 0.3748, 0.6278, 0.4067], ["P", 0.6216, 0.3921, 0.4135], ["P", 0.8635, 0.1364, 0.4146], ["P", 0.6337, 0.8783, 0.4038], ["P", 0.8917, 0.6144, 0.4136], ["In", 0.0006, 0.249, 0.3695], ["In", 0.2449, 0.0014, 0.3667], ["In", 0.0028, 0.7534, 0.3673], ["In", 0.25, 0.4982, 0.3654], ["In", 0.5071, 0.256, 0.367], ["In", 0.7605, 0.0119, 0.364], ["In", 0.5011, 0.7514, 0.3634], ["In", 0.7534, 0.5009, 0.3656], ["P", 0.125, 0.125, 0.3201], ["P", 0.375, 0.375, 0.3201], ["P", 0.125, 0.625, 0.3201], ["P", 0.375, 0.875, 0.3201], ["P", 0.625, 0.125, 0.3201], ["P", 0.875, 0.375, 0.3201], ["P", 0.625, 0.625, 0.3201], ["P", 0.875, 0.875, 0.3201], ["In", 0.0, 0.0, 0.2744], ["In", 0.25, 0.25, 0.2744], ["In", 0.0, 0.5, 0.2744], ["In", 0.25, 0.75, 0.2744], ["In", 0.5, 0.0, 0.2744], ["In", 0.75, 0.25, 0.2744], ["In", 0.5, 0.5, 0.2744], ["In", 0.75, 0.75, 0.2744], ["P", 0.125, 0.375, 0.2287], ["P", 0.375, 0.125, 0.2287], ["P", 0.125, 0.875, 0.2287], ["P", 0.375, 0.625, 0.2287], ["P", 0.625, 0.375, 0.2287], ["P", 0.875, 0.125, 0.2287], ["P", 0.625, 0.875, 0.2287], ["P", 0.875, 0.625, 0.2287], ["In", 0.0, 0.25, 0.1829], ["In", 0.25, 0.0, 0.1829], ["In", 0.0, 0.75, 0.1829], ["In", 0.25, 0.5, 0.1829], ["In", 0.5, 0.25, 0.1829], ["In", 0.75, 0.0, 0.1829], ["In", 0.5, 0.75, 0.1829], ["In", 0.75, 0.5, 0.1829], ["P", 0.125, 0.125, 0.1372], ["P", 0.375, 0.375, 0.1372], ["P", 0.125, 0.625, 0.1372], ["P", 0.375, 0.875, 0.1372], ["P", 0.625, 0.125, 0.1372], ["P", 0.875, 0.375, 0.1372], ["P", 0.625, 0.625, 0.1372], ["P", 0.875, 0.875, 0.1372], ["In", 0.0022, 0.9952, 0.0915], ["In", 0.248, 0.2535, 0.0904], ["In", 0.0101, 0.497, 0.0881], ["In", 0.2421, 0.7522, 0.09], ["In", 0.4954, 0.0041, 0.0944], ["In", 0.7557, 0.2452, 0.0933], ["In", 0.4988, 0.503, 0.0918], ["In", 0.7575, 0.7402, 0.0905], ["P", 0.1238, 0.3664, 0.0385], ["P", 0.3725, 0.1211, 0.0472], ["P", 0.1052, 0.8603, 0.0427], ["P", 0.3601, 0.6109, 0.0461], ["P", 0.6358, 0.3773, 0.0498], ["P", 0.8877, 0.1337, 0.0443], ["P", 0.6172, 0.8698, 0.0523], ["P", 0.8835, 0.6183, 0.0388], ["In", 0.0046, 0.2411, 0.9831], ["In", 0.204, 0.0272, 0.0093], ["In", 0.9931, 0.7211, 0.9798], ["In", 0.28, 0.4585, 0.9938], ["In", 0.5136, 0.244, 0.0099], ["In", 0.7543, 0.9929, 0.017], ["In", 0.4874, 0.747, 0.0086], ["In", 0.7807, 0.4587, 0.9999], ["Al", 0.9115, 0.8622, 0.7365], ["O", 0.1728, 0.1936, 0.514], ["Al", 0.2022, 0.5143, 0.8865], ["Al", 0.5716, 0.7177, 0.7761], ["Al", 0.4892, 0.1516, 0.6093], ["Al", 0.0785, 0.3037, 0.8603], ["Al", 0.4868, 0.3124, 0.9272], ["O", 0.5803, 0.0306, 0.7049], ["O", 0.2112, 0.5776, 0.7784], ["Al", 0.1156, 0.6342, 0.616], ["O", 0.4138, 0.2665, 0.8817], ["O", 0.3964, 0.2823, 0.5078], ["O", 0.7628, 0.1458, 0.665], ["O", 0.3493, 0.1532, 0.5901], ["Al", 0.6825, 0.5051, 0.6925], ["O", 0.8271, 0.1395, 0.9085], ["O", 0.4063, 0.3472, 0.9715], ["O", 0.3152, 0.5067, 0.7031], ["O", 0.8896, 0.4893, 0.8691], ["O", 0.5633, 0.4439, 0.7275], ["Al", 0.2639, 0.8981, 0.7736], ["O", 0.2463, 0.5492, 0.9395], ["Al", 0.519, 0.5839, 0.6106], ["Al", 0.2672, 0.0717, 0.6275], ["Al", 0.9606, 0.5134, 0.7287], ["O", 0.4497, 0.6372, 0.756], ["O", 0.5465, 0.3449, 0.8142], ["O", 0.1365, 0.7524, 0.9393], ["Al", 0.6627, 0.0232, 0.8439], ["O", 0.0517, 0.8838, 0.7185], ["O", 0.979, 0.0911, 0.691], ["Al", 0.5359, 0.3201, 0.7562], ["Al", 0.6657, 0.9117, 0.7157], ["O", 0.5722, 0.8377, 0.7453], ["Al", 0.4073, 0.4198, 0.5404], ["Al", 0.8095, 0.7451, 0.6716], ["O", 0.163, 0.1656, 0.7145], ["O", 0.9176, 0.2574, 0.7436], ["O", 0.5138, 0.056, 0.5071], ["Al", 0.9053, 0.3843, 0.5409], ["O", 0.5466, 0.4433, 0.5179], ["Al", 0.7949, 0.3289, 0.747], ["Al", 0.0965, 0.5403, 0.8065], ["Al", 0.4358, 0.3934, 0.8534], ["Al", 0.7017, 0.2086, 0.5529], ["N", 0.3477, 0.0028, 0.7449], ["Al", 0.9466, 0.6392, 0.8723], ["Al", 0.9507, 0.8281, 0.6003], ["O", 0.6314, 0.6188, 0.8868], ["O", 0.005, 0.276, 0.5637], ["N", 0.1305, 0.1368, 0.9657], ["O", 0.981, 0.6791, 0.597], ["Al", 0.3866, 0.9198, 0.9379], ["O", 0.8088, 0.9573, 0.7158], ["O", 0.5185, 0.4359, 0.8972], ["O", 0.8171, 0.6846, 0.8417], ["N", 0.9562, 0.0617, 0.5185], ["Al", 0.3021, 0.1815, 0.8661], ["O", 0.4243, 0.8415, 0.4683], ["O", 0.5755, 0.0618, 0.8864], ["Al", 0.6615, 0.4763, 0.8943], ["Al", 0.4453, 0.0219, 0.8627], ["N", 0.6078, 0.2245, 0.9507], ["O", 0.1624, 0.5052, 0.6392], ["O", 0.34, 0.0752, 0.9031], ["N", 0.9475, 0.5522, 0.7844], ["N", 0.877, 0.3485, 0.9558], ["N", 0.1519, 0.1712, 0.866], ["O", 0.5572, 0.2119, 0.566], ["O", 0.0721, 0.3954, 0.8172], ["Al", 0.2662, 0.4801, 0.5992], ["O", 0.358, 0.0987, 0.8267], ["Al", 0.7967, 0.9013, 0.9206], ["O", 0.2987, 0.4428, 0.854], ["Al", 0.668, 0.5364, 0.527], ["Al", 0.4105, 0.7644, 0.8519], ["N", 0.414, 0.4918, 0.5917], ["O", 0.5417, 0.0145, 0.8122], ["O", 0.8187, 0.8491, 0.4812], ["O", 0.0639, 0.4011, 0.7114], ["O", 0.2533, 0.3659, 0.5655], ["O", 0.555, 0.7499, 0.831], ["O", 0.127, 0.9616, 0.8878], ["Al", 0.1718, 0.4965, 0.6949], ["O", 0.2413, 0.78, 0.7361], ["N", 0.6076, 0.6498, 0.4874], ["O", 0.2031, 0.606, 0.5736], ["O", 0.7106, 0.3381, 0.8821], ["O", 0.9332, 0.2738, 0.85], ["O", 0.6489, 0.5519, 0.5834], ["Al", 0.9492, 0.4532, 0.9188], ["Al", 0.919, 0.5983, 0.5564], ["O", 0.8139, 0.4619, 0.72], ["O", 0.7238, 0.0595, 0.5557], ["O", 0.0758, 0.8838, 0.5855], ["Al", 0.7601, 0.508, 0.6155], ["O", 0.1581, 0.7473, 0.6498], ["Al", 0.1239, 0.7526, 0.7047], ["O", 0.6151, 0.8501, 0.5315], ["O", 0.1738, 0.9822, 0.6592], ["O", 0.3209, 0.6765, 0.8804], ["O", 0.6776, 0.8165, 0.6726], ["O", 0.0949, 0.5955, 0.8583], ["Al", 0.4551, 0.5403, 0.7116], ["O", 0.9505, 0.0251, 0.8386], ["O", 0.071, 0.6118, 0.7062], ["Al", 0.4369, 0.9793, 0.6997], ["O", 0.7308, 0.7692, 0.922], ["Al", 0.1771, 0.875, 0.6218], ["O", 0.7209, 0.9903, 0.9546], ["O", 0.1518, 0.1593, 0.6072], ["Al", 0.4382, 0.0874, 0.7812], ["Al", 0.8364, 0.6694, 0.785], ["O", 0.4472, 0.8608, 0.6678], ["Al", 0.8705, 0.1429, 0.8573], ["O", 0.844, 0.8732, 0.5666], ["Al", 0.7631, 0.8039, 0.5289], ["Al", 0.4415, 0.8749, 0.6115], ["Al", 0.1929, 0.0626, 0.9217], ["O", 0.3347, 0.5039, 0.5018], ["O", 0.997, 0.5112, 0.5236], ["Al", 0.2753, 0.626, 0.5258], ["Al", 0.007, 0.1938, 0.6094], ["Al", 0.0573, 0.8497, 0.9102], ["N", 0.7542, 0.9072, 0.8621], ["O", 0.9529, 0.2767, 0.6509], ["O", 0.8895, 0.8616, 0.6487], ["Al", 0.0163, 0.2489, 0.7045], ["N", 0.4269, 0.2179, 0.7495], ["O", 0.2496, 0.9495, 0.9545], ["Al", 0.0204, 0.1979, 0.5162], ["O", 0.6659, 0.2528, 0.736], ["O", 0.6146, 0.6491, 0.989], ["O", 0.9156, 0.0699, 0.6106], ["O", 0.6654, 0.2241, 0.4999], ["Al", 0.8025, 0.2756, 0.6389], ["Al", 0.3091, 0.6776, 0.7689], ["O", 0.4227, 0.8857, 0.8833], ["O", 0.7353, 0.1503, 0.8298], ["Al", 0.1037, 0.0358, 0.8403], ["O", 0.8751, 0.7258, 0.7194], ["O", 0.3636, 0.0915, 0.6701], ["O", 0.8894, 0.8248, 0.7874], ["O", 0.9828, 0.7919, 0.8684], ["O", 0.7212, 0.5065, 0.9423], ["O", 0.8791, 0.4801, 0.5862], ["O", 0.9524, 0.6038, 0.9297], ["Al", 0.6687, 0.6479, 0.9408], ["Al", 0.5923, 0.9914, 0.5478], ["Al", 0.2763, 0.6964, 0.9315], ["O", 0.55, 0.2148, 0.6509], ["Al", 0.893, 0.8798, 0.8374], ["O", 0.7981, 0.6619, 0.5365], ["Al", 0.8654, 0.0279, 0.6649], ["O", 0.0901, 0.4025, 0.9033], ["Al", 0.5486, 0.7471, 0.6647], ["Al", 0.5203, 0.2063, 0.5124], ["O", 0.7947, 0.2757, 0.5842], ["Al", 0.5965, 0.0671, 0.9401], ["O", 0.5095, 0.7414, 0.6097], ["Al", 0.5044, 0.7609, 0.506], ["O", 0.1709, 0.6656, 0.4877], ["O", 0.3858, 0.7201, 0.5331], ["Al", 0.7605, 0.2593, 0.9282], ["O", 0.7758, 0.4352, 0.514], ["Al", 0.3132, 0.1513, 0.7204], ["Al", 0.1029, 0.0249, 0.7034], ["O", 0.3058, 0.9272, 0.6035], ["O", 0.3367, 0.7932, 0.8048], ["O", 0.5222, 0.9963, 0.5964], ["O", 0.1519, 0.9664, 0.7968], ["Al", 0.6301, 0.1669, 0.6909], ["N", 0.5511, 0.5939, 0.6703], ["O", 0.7221, 0.3992, 0.651], ["O", 0.7787, 0.37, 0.7996], ["O", 0.3855, 0.7733, 0.9564], ["Al", 0.915, 0.4147, 0.8207], ["Al", 0.8694, 0.0214, 0.5609], ["O", 0.9357, 0.3026, 0.4917], ["Al", 0.233, 0.223, 0.5647], ["O", 0.78, 0.6084, 0.6551], ["Al", 0.6905, 0.7463, 0.8639], ["Al", 0.6857, 0.293, 0.8309], ["O", 0.4924, 0.9899, 0.9646], ["O", 0.6977, 0.6474, 0.7688], ["O", 0.9353, 0.8728, 0.9433]]}, "definitions": "The barrier for holes is the channel's valence edge less the insulator's, and that for electrons is the insulator's conduction edge less the channel's. By our own rule, the glass's valence edge passes over one filled level for every 20 anions, which in oxides usually puts it 0.2 to 0.7 eV under the highest, and with nitrogen can put it further. Its conduction edge passes over up to as many empty levels that are spread over fewer than ten atoms.", "run_times": ["r²SCAN and HSE06 on the channel's crystal in our DFT code (8 atoms): 28 s on 16 vCPUs (AMD EPYC).", "melt, quench and vibrations of the glass with PET-MAD, 6 runs (124 atoms): 1,336 to 3,092 s each on 4 vCPUs (AMD EPYC, Intel Xeon).", "r²SCAN relaxation of the glass in our DFT code, 6 runs (124 atoms): 96 to 401 s each on 16 vCPUs (AMD EPYC, Intel Xeon).", "levels of the glass in our DFT code, once with HSE06 and twice with dielectric-dependent PBE0, 6 runs (124 atoms): 102 to 258 s each on 16 vCPUs (AMD EPYC, Intel Xeon).", "melt and quench of the insulator on the channel with PET-MAD, 10 runs (274 atoms): 661 to 2,540 s each on 16 vCPUs (AMD EPYC, Intel Xeon).", "r²SCAN relaxation of the stack in our DFT code, 10 runs (274 atoms): 123 to 276 s each on 16 vCPUs (AMD EPYC, Intel Xeon)."]}